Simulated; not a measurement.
{"property": "adsorption energy", "adsorbate": "ZrCp(NMe2)3", "adsorbate_name": "(cyclopentadienyl)tris(dimethylamido)zirconium", "adsorbate_formula": "C11H23N3Zr", "surface": "bare C54-TiSi₂(001)", "series": ["Adsorption of compounds of Zr on bare C54-TiSi₂(001), changing the ligands", "Adsorption of the compounds MCp(NMe2)3 on bare C54-TiSi₂(001), changing the central atom M", "Adsorption of ZrCp(NMe2)3 on bare silicides and aluminides, changing the compound"], "definition": "The energy of the slab with one adsorbate, less those of the relaxed clean slab and the free adsorbate, so that a negative one means binding. It has no zero-point, thermal or spin–orbit term.", "method": "Plane-wave PAW DFT in our DFT code, with a dipole correction and Gaussian smearing of 0.2 eV, extrapolated to none. r²SCAN+rVV10 relaxed the slabs at a cutoff of 570 eV with a shifted 2×2 mesh, and their energies are single points with a Γ-centred 3×3 mesh. rev-vdW-DF2, vdW-DF2 and optB88-vdW each relaxed the lowest structure and its references again, with no search of its own (so a looser form may be lower in it) and with the slab scaled to its own lattice, at 510 eV (570 for vdW-DF2 and optB88-vdW). VASP 6.6.1 repeated the main single points at 600 eV, from two starts of the spins and with a free moment. Its slabs had real-space projectors, and each of their starts began with a rough run in RPBE. The free adsorbate is in a box, at Γ with 0.01 eV of smearing, relaxed from a conformer that the learned potential OrbMol chose. Our DFT code's cutoffs are the middle of a smooth edge, and its single points have its search for lower electronic states. The slab's runs have no spin.", "slab": "The slab was cut from the bulk crystal, with 4 atomic layers. The lowest 2 are held at the bulk's places. Its cell has 32 Ti and 64 Si, and one adsorbate on one side, which is 0.64 per nm².", "search": "The learned potential PET-MAD with D3 and another learned potential proposed poses from 240 starts and 48 further moves. DFT took a few steps in 17 trials, and went on to relax 4. The search was for the whole molecule, and didn't look for its reactions, whose products may lie much lower. A further search with PET-MAD, from 80 more starts, let the molecule's ligands slip on its metal, and DFT's trials include its best whole poses. Starts were put in contact, so a barrier may lie between the gas and a structure here.", "known_errors": "This sort of face wasn't checked against measurements. On others r²SCAN+rVV10 mostly bound small adsorbates too strongly, with mean errors of 23% for atoms, radicals and CO on bare metals, 31% for other molecules there and 41% on bare conducting compounds. Against the RPA on its own structures, on Cu, Ru, Mo and TiN, r²SCAN+rVV10 bound molecules more strongly by 0.42 eV on average (44%, in 38 cases), and atoms and radicals by 0.45 eV (12%, in 17). rev-vdW-DF2 did so by 21% and 13%. In 70 random cases, two searches that were at least as thorough as this one differed by over 0.05 eV in five (by up to 1.2 eV, or about 50%), and in a sixth only one of them found a minimum with the molecule whole. So a lower structure is missed in a few per cent or more. In 25 cases, 1.3 to 2 times the area moved the energy by 0.02 eV on average (1%), and 0.19 at most. On ten metallic faces two more held layers moved CO's and O's energies by 0.06 eV on average (2%), and by 0.13 at most.", "notes": ["This four-layer slab takes a slight (2×1) distortion, which is calculated and not a measured one.", "The energies here count from a higher, metastable form."], "adsorption_energy_eV": {"r²SCAN+rVV10": -2.49, "rev-vdW-DF2": -2.31, "vdW-DF2": null, "optB88-vdW": null, "r²SCAN+rVV10 in VASP": -2.54}, "why_null": {"vdW-DF2": "The slab doesn't keep its form in that functional, where atoms of the clean one moved by up to 1.0 Å.", "optB88-vdW": "The slab doesn't keep its form in that functional, where atoms of the clean one moved by up to 1.1 Å."}, "agreement": "The 2 functionals agree on the sign. They span 0.18 eV, or 7% of r²SCAN+rVV10's value.", "lower_product_from_another_start": {"about": "So in r²SCAN+rVV10 the whole adsorbate is at best metastable. The barrier to this wasn't calculated and may be high, and other products may lie lower.", "binding": "It is split into C9H17N2Zr (bonded to the surface's Si and Ti) and C2H6N (bonded to the surface's Ti). Within the adsorbate 1 Zr–N bond opened.", "energy_from_the_same_zero_eV": {"r²SCAN+rVV10": -2.72, "rev-vdW-DF2": -2.61, "vdW-DF2": null, "optB88-vdW": null}, "why_null": {"vdW-DF2": "The slab doesn't keep its form in that functional, where atoms of the clean one moved by up to 1.0 Å.", "optB88-vdW": "The slab doesn't keep its form in that functional, where atoms of the clean one moved by up to 1.1 Å."}}, "log10_of_the_desorption_rate_per_s": {"about": "Only an estimate, which takes the binding energy for the barrier. Its prefactor of 1e16 per second is assumed, and could be off by two or three powers of ten. Each 0.1 eV of error in the energy is about another, and r²SCAN+rVV10 mostly binds too strongly, so the true rate is probably higher, and may lie outside the range. A reaction may come first.", "150 °C": {"r²SCAN+rVV10": -14, "range_over_the_functionals": [-14, -12]}, "300 °C": {"r²SCAN+rVV10": -6, "range_over_the_functionals": [-6, -4]}}, "in_r²SCAN+rVV10": {"geometry": {"about": "A bond here is a distance within 0.4 Å of the sum of two covalent radii, or 0.3 Å with H.", "binding": "3 of its N are each bonded to 1 Ti of the surface; its Zr is bonded to 1 Si of the surface.", "bonds_to_the_surface": {"adsorbate N (which had bonds to 2 C and 1 Zr) to surface Ti": {"ang": [2.21, 2.22, 2.22], "bond_index_ICOBI": [0.43, 0.42, 0.42]}, "adsorbate Zr (which had bonds to 5 C and 3 N) to surface Si": {"ang": [2.78], "bond_index_ICOBI": [0.51]}}, "height_of_its_lowest_N_over_the_outermost_Si_and_Ti_ang": 2.38, "its_most_changed_bonds_free_and_adsorbed_ang": {"Zr–N": [[2.073, 2.346], [2.061, 2.332], [2.061, 2.323]], "Zr–C": [[2.536, 2.682], [2.567, 2.701], [2.585, 2.706], [2.561, 2.639]], "C–N": [[1.442, 1.477], [1.444, 1.477], [1.446, 1.479], [1.446, 1.477]]}, "largest_move_in_the_slab_but_for_H_ang": {"Ti": 0.34}, "shortest_distance_to_its_periodic_images_ang": 5.2}, "parts_of_the_energy_eV": {"straining_the_slab": 0.88, "straining_the_adsorbate": 3.06, "between_its_periodic_images_without_the_slab": -0.01, "joining_the_two_in_those_shapes": -6.42}, "rVV10's_term_within_the_whole_eV": -1.1, "bader_charges_e": {"net_on_the_adsorbate's_atoms": -0.39, "at_its_closest_bonds_before_and_after": {"adsorbate N (which had bonds to 2 C and 1 Zr)": [-1.25, -1.24], "surface Ti": [1.23, 1.38], "adsorbate Zr (which had bonds to 5 C and 3 N)": [2.31, 2.14], "surface Si": [-0.58, -0.83]}}, "dipole_of_the_free_adsorbate_debye": 0.41, "work_function_clean_and_covered_eV": [3.84, 3.0], "d_band_centre_of_the_clean_site_from_the_fermi_level_eV": {"Ti": 0.96}, "structure": {"about": "In Å, from the slab's nearest atom, with z along the outward normal.", "cell_ang": [[12.547, 0.0, 0.0], [-1.763, 12.492, 0.0], [0.0, 0.0, 30.0]], "adsorbate": ["Zr -2.59 0.51 2.49", "C -2.08 -0.55 4.85", "C -3.48 -0.41 4.87", "C -3.81 0.95 4.86", "C -2.59 1.67 4.90", "C -1.53 0.76 4.89", "H -1.54 -1.48 4.88", "H -4.18 -1.22 4.93", "H -4.80 1.36 4.88", "H -2.50 2.74 5.00", "H -0.49 1.01 4.97", "C -3.65 -2.52 2.67", "N -4.12 -1.22 2.14", "C -5.49 -1.00 2.64", "H -3.69 -2.56 3.76", "H -4.27 -3.34 2.29", "H -2.62 -2.71 2.35", "H -5.58 -1.18 3.72", "H -6.20 -1.69 2.16", "H -5.83 0.01 2.42", "C 0.65 1.14 2.65", "N -0.30 0.11 2.18", "C 0.17 -1.16 2.78", "H 0.89 1.01 3.71", "H 1.60 1.08 2.11", "H 0.26 2.15 2.50", "H 1.15 -1.44 2.39", "H 0.27 -1.07 3.87", "H -0.51 -1.98 2.55", "C -4.40 3.17 2.77", "N -3.13 2.74 2.13", "C -2.11 3.72 2.53", "H -5.18 2.43 2.61", "H -4.75 4.12 2.33", "H -4.26 3.34 3.84", "H -2.42 4.74 2.25", "H -1.92 3.73 3.61", "H -1.16 3.52 2.03"], "nearest_atoms_of_the_slab": ["Ti 0.00 0.00 0.00", "Ti -4.35 -1.43 -0.06", "Ti -3.42 3.04 -0.05", "Si -0.57 2.51 -0.35", "Si -2.58 0.49 -0.29", "Si -3.53 -3.96 -0.33", "Si -1.71 5.47 -0.35", "Si 1.99 2.47 -0.32", "Si -7.22 -0.79 -0.33", "Si 0.99 -2.74 -0.19", "Si -1.66 -2.04 -0.30", "Si -5.31 1.13 -0.24", "Si -4.27 5.57 -0.27", "Si -6.27 3.67 -0.29", "Si -6.08 -3.76 -0.28", "Si 2.75 -0.69 -0.29", "Ti 0.98 4.81 -0.32", "Ti -0.87 -4.62 -0.30", "Ti 4.52 1.64 -0.31", "Ti -8.81 -3.11 -0.30"]}}, "as_the_other_functionals_relaxed_it": {"rev-vdW-DF2": {"lattice_longer_by_percent": 0.6, "bond_from_its_N_to_Ti_ang": 2.22}}, "orbital_levels_from_the_vacuum_eV": {"about": "An empty level within 1.2 eV of the vacuum is left out.", "r²SCAN+rVV10": {"free_adsorbate": {"highest_filled": -4.51}}}, "runs_below": "They are those on the slab with its adsorbate, and any that ran out of memory. The references' had like inputs, and are left out with their warnings. The first steps were stopped after six on purpose, which our DFT code can call a failure.", "run_times": ["run in our DFT code that needed more memory: 65 s on 8 vCPUs (AMD EPYC).", "relaxations with a learned potential, and not DFT (134 atoms): 54 s on one shared H100.", "search for poses with the learned potential PET-MAD-S 1.6.0 and D3, 2 runs (134 atoms): 1,981 to 2,279 s each on 16 vCPUs (AMD EPYC, Intel Xeon).", "r²SCAN+rVV10 first steps from several poses in our DFT code, 5 runs (134 atoms): 1,038 to 3,550 s each on 8 vCPUs (AMD EPYC, Intel Xeon).", "r²SCAN+rVV10 relaxation in our DFT code, 4 runs (134 atoms): 889 to 1,733 s each on 8 vCPUs (AMD EPYC, Intel Xeon).", "r²SCAN+rVV10 single point in our DFT code, 2 runs (134 atoms): 485 to 878 s each on 16 vCPUs (AMD EPYC, Intel Xeon).", "rev-vdW-DF2 relaxation in our DFT code, 2 runs (134 atoms): 554 to 938 s each on 8 vCPUs (AMD EPYC, Intel Xeon).", "rev-vdW-DF2 single point in our DFT code, 2 runs (134 atoms): 79 to 157 s each on 16 vCPUs (AMD EPYC, Intel Xeon).", "vdW-DF2 relaxation in our DFT code, 2 runs (134 atoms): 1,263 to 1,399 s each on 8 vCPUs (AMD EPYC).", "vdW-DF2 single point in our DFT code, 2 runs (134 atoms): 161 to 261 s each on 16 vCPUs (Intel Xeon).", "optB88-vdW relaxation in our DFT code, 2 runs (134 atoms): 1,021 to 2,465 s each on 8 vCPUs (AMD EPYC, Intel Xeon).", "optB88-vdW single point in our DFT code, 2 runs (134 atoms): 156 to 315 s each on 16 vCPUs (Intel Xeon)."]}